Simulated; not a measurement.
{"film": "amorphous In₂O₃", "defect": "an oxygen vacancy", "series": "Oxygen vacancies in amorphous In₂O₃, from site to site", "method": "Plane-wave PAW DFT in our DFT code, at the one k-point (¼, ¼, ¼) and at the film's own fixed lattice. r²SCAN found the structures, with the middle of a smooth cutoff at 330 eV in the searches and then at 540 eV. HSE06, DD-PBE0 and HISS are single points at those structures, at 510 eV. DD-PBE0 has 1/ε∞ = 0.243 of exact exchange, by the film's calculated ε∞, and HISS is a double range-separated hybrid. An even number of electrons was relaxed without spin, and then tested for a lower magnetic state in r²SCAN, but in the hybrids only at saddles with a narrow gap. \"HSE06, relaxed\" is no single point, but has each structure converged again in HSE06. At each charge DFT relaxed starting structures about the site, and for a full shell that stayed there a learned potential proposed more. The lowest form at the site was taken, which needn't be the lowest in the cell. Where hops were searched, it then settled, step by step, into any lower minimum that it reaches with its electrons kept, either over less than 0.2 eV or, if that minimum is no hop away, by a way no higher than its lowest hop. Values are for the settled form unless they say otherwise. A vacancy lies at that O site of the perfect film which is left over when all O are matched to those by the least movement, so it can move while trapped electrons stay on some of the same metals. An ionised one often settles at another site, and its main level then includes that move. Annealing, which wasn't done, would let an ionised one find lower sites and the glass close up further about it, and so raise its levels. A formation energy has the Fermi level at the conduction edge, counts O from ½O₂ and H from ½H₂ at rest, and has Kumagai and Oba's correction for a charge's images. A level (q/q′) is the Fermi level at which those charges tie. Levels are counted from the same method's conduction edge in the perfect cell, with its atoms at rest, so a negative one is in the gap and a positive one in the band. That edge is at Γ, from a 2×2×2 mesh. Electrons that spread over more than a quarter of the atoms are the band's, and give no value. Atoms' shares and charges, lengths and harmonic wavenumbers are r²SCAN's. A free energy adds the ideal gas and three modes for each atom that comes or goes, and no other change in the film's vibrations or edges. To see whether the glass itself had relaxed, each full shell's form was undone, with any missing O put back in the best of up to 25 holes. A form one hop away wasn't, and may include such a gain. It's the end of one of the lowest few hops, and others may end lower. In, Ga and Zn count as bonded to O within 2.65, 2.35 and 2.5 Å, and to H within 2.45, 2.2 and 2.25. A bond to O is broken or made if it passes that by 0.15 Å on both sides. Coordinates are in Å from the O, the vacant site, the H or the middle of two H.", "film's_making": "The film is modelled by 7 cubic, periodic and stoichiometric cells of 180 atoms, with no surface and no hydrogen of their own. A learned potential cooled each from a melt, at 30 K/ps from 1,900 to 700 K, at no pressure. Most compositions were cooled more slowly, but those like this one then tend to crystallise. 5 more of this film's cells were dropped for beginning to crystallise. r²SCAN relaxed the cells to zero pressure, though a cube keeps a shear stress of about 1 GPa, and aged them: it put a vacancy (neutral, and +2) or a proton at each O, or a hydride beside each metal atom, relaxed, undid that and relaxed again, and kept any form that was over 0.04 eV lower with no O–O or metal–metal bond. A wider search can still find lower ones. A sputtered or ALD film isn't made so, and its structure may differ.", "known_errors": "At 34 sites r²SCAN's search was repeated with twice the effort and another seed. Of their 60 forms, 49 kept their energy within 0.05 eV. Seven came out lower, by up to 0.4 eV (about 30% of r²SCAN's gap), and four higher, by up to 0.75. Forms in five compositions were relaxed again in cells eight times as large, in r²SCAN at the lower cutoff and with no new search. Some bare vacancies then gave their electrons to the band, and fell by 0.4 to 1.5 eV (30% of r²SCAN's gap or more), so the small cell can hold forms that a film wouldn't. They were all three neutral ones whose filled level lay within 0.3 eV of the conduction edge, three of 13 from there to 0.7, and seven of nine at +1 within 0.6, but none of 13 deeper forms. With electrons kept at the defect, 39 levels moved by 0.05 eV (root mean square; 4% of that gap), and 81 formation energies by 0.06, but 20 others, in which more than five atoms move over 0.5 Å, by 0.18 (15%). At the same structures, 16 r²SCAN levels differed in VASP by 0.04 eV, and 40 formation energies by 0.07 (root mean squares; 3 and 5% of the gap). From each method's conduction edge, 29 levels lay on average 0.57 eV higher in r²SCAN than in the RPA with G₀W₀'s edge, and 0.40 higher in HSE06 (19 and 14% of G₀W₀'s gap). DD-PBE0's and HISS's differed from the RPA's by 2 and 5% of it (root mean squares), though their gaps are 17% wider. Where the ionised vacancy barely stays at its site, how far it settles depends on the search. ", "lab_check": "We found no measured thermodynamic level or formation energy of this defect in an amorphous film, so those and their trends with composition are unchecked. In crystalline ZnO, each method makes the vacancy deep, with no stable +1 charge, as is observed. Its filled level's depth there was 32% (1.0 eV) less than its absorption peak's energy in HSE06, which misses our bar of 0.8 eV, and 9 to 11% less in DD-PBE0 and HISS. With no bar set, 53 neutral vacancies' filled levels in amorphous InGaZnO₄ were compared with the mean optical depths of states in two sorts of transistor, which were put down to vacancies only by comparison with DFT. On average HSE06's were 17 and 31% too shallow, DD-PBE0's 36 and 13% too deep, and HISS's within 15%. HSE06's gap of amorphous InGaZnO₄ is 21% under measured ones, and DD-PBE0's and HISS's are 8 to 9% over.", "cell": {"atoms": "In72 O108", "side_Å": 13.45, "film's_density_g/cm³": 6.77}, "site": "cell 6, site 127 (In3), an O that was chosen at random, apart from its cell's others", "that_O_in_the_perfect_film": {"its_metals_(and_how_many_O_each_has)": "In at 2.05 Å (6 O), In at 2.05 Å (5 O), In at 2.15 Å (6 O)", "Bader_charge_e": -1.27, "electron's_potential_energy_over_the_mean_at_O_eV": 0.67, "atoms_within_3.5_Å_xyz": "O 0.00 0.00 0.00; In -1.81 -0.75 0.59; In 0.05 1.95 0.64; In 2.12 -0.33 -0.12; O 2.20 1.71 0.55; O -0.72 -1.93 2.04; O -2.16 1.53 1.21; O 2.18 0.37 -2.12; O 1.83 -2.45 -0.44; O 0.03 2.85 -1.24; O 2.37 -1.09 1.99; O -1.58 -2.92 -0.35"}, "cell's_gap_eV": {"r²SCAN": 0.92, "HSE06": 1.88, "DD-PBE0": 2.5, "HISS": 2.83, "HSE06, relaxed": 1.95}, "calculated_static_permittivity_in_the_correction": 15.9, "charges": [{"charge": "+2", "starting_structures": "26, of which 1 went to another place or bonding", "film's_change": {"furthest_move": "O by 0.98 Å", "move_over_0.5_Å": "2 O", "bonds_broken": "1 In–O"}, "atoms_within_3.5_Å_xyz": "In -1.92 -0.71 0.60; In 0.12 2.13 0.66; O -1.80 1.35 1.03; In 2.48 -0.39 -0.19; O -1.10 -2.16 -0.68; O 2.09 1.52 0.59; O -0.76 -1.82 2.00; O 2.07 0.32 -2.12; O 0.07 2.83 -1.27; O 1.90 -2.42 -0.46; O 2.37 -1.12 1.95; In 0.12 -3.38 0.44", "formation_energy_eV": {"r²SCAN": 2.04, "HSE06": 2.01, "DD-PBE0": 2.58, "HISS": 3.03, "HSE06, relaxed": 2.07}, "of_which_the_images'_correction_in_r²SCAN_eV": 0.34, "a_lower_form_one_hop_away": {"hop": "the vacancy moves", "barrier_in_r²SCAN_eV": 0.58, "formation_energy_eV": {"r²SCAN": 1.43, "HSE06": 1.5, "DD-PBE0": 2.06, "HISS": 2.61, "HSE06, relaxed": 1.54}}}, {"charge": "+1", "starting_structures": "4, of which 4 gave electrons to the conduction band", "no_form": "r²SCAN found none here, and the hybrids weren't tried."}, {"charge": "0", "starting_structures": "28, of which 4 gave electrons to the conduction band", "trapped_electrons": {"of_the_highest_filled_level": "In with 3 O has 22% (and gains 0.66 e), In with 4 O has 15% (and gains 0.46 e)", "closest_of_those_metals": "In–In at 2.88 Å, against 3.28 in the perfect film"}, "film's_change": {"furthest_move": "O by 0.62 Å", "move_over_0.5_Å": "1 O", "bonds_broken": "2 In–O", "bonds_made": "2 In–O"}, "atoms_within_3.5_Å_xyz": "In 0.14 1.65 0.61; In -1.83 -0.46 0.68; In 2.52 -0.36 -0.20; O -0.71 -1.85 1.94; O 2.25 1.56 0.54; O 2.06 0.34 -2.15; O 1.81 -2.37 -0.46; O 0.13 2.81 -1.18; O 2.38 -1.12 1.95; O -1.60 -2.97 -0.41; O -2.70 1.54 1.48; In 0.16 -3.45 0.51", "trapped_electrons'_Kohn–Sham_level_eV": {"r²SCAN": -0.47, "HSE06": -0.99, "DD-PBE0": -1.59, "HISS": -1.52}, "formation_energy_eV": {"r²SCAN": 2.77, "HSE06": 2.55, "DD-PBE0": 2.55, "HISS": 2.92}}], "level_(+2/0)_from_the_conduction_edge_eV": {"r²SCAN": 0.37, "HSE06": 0.27, "DD-PBE0": -0.01, "HISS": -0.06}, "that_level_with_the_lower_forms_one_hop_away_eV": {"r²SCAN": 0.67, "HSE06": 0.52, "DD-PBE0": 0.25, "HISS": 0.15}, "stable_charge_at_the_conduction_edge,_before_any_hop": {"r²SCAN": "+2", "HSE06": "+2", "DD-PBE0": "0", "HISS": "0"}, "those_methods_agree_on_it": false, "notes": ["At charge 0, relaxing in HSE06 led to another structure, with a move of 0.6 Å, so that has no value.", "In DD-PBE0 and HISS, the other charge is the stable one after that hop."], "note_on_the_runs": "A run of rough relaxations has up to four, with the time of all and the steps of the longest.", "run_times": ["rough r²SCAN relaxations of a search, in our DFT code, 21 runs (179 to 180 atoms): 38 to 522 s each on 8 vCPUs (AMD EPYC).", "relaxations with a learned potential, and not DFT, 2 runs (179 atoms): 7 to 8 s each on one shared H100.", "r²SCAN relaxation and single point, in our DFT code, 3 runs (179 to 180 atoms): 306 to 338 s each on 8 vCPUs (AMD EPYC).", "single points in HSE06, DD-PBE0, HISS, with the search for lower states, in our DFT code, 3 runs (179 to 180 atoms): 41 to 56 s each on one H200.", "HSE06 relaxation and single point, in our DFT code, 3 runs (179 to 180 atoms): 21 to 29 s each on one H200.", "rough r²SCAN relaxations of a search, in our DFT code (179 atoms): 400 s on 4 vCPUs (AMD EPYC).", "the molecule O₂ in each method, in our DFT code (2 atoms): 53 s on one H200.", "r²SCAN force constants by finite differences, in our DFT code (180 atoms): 428 s on 8 vCPUs (AMD EPYC).", "r²SCAN relaxation and single point, in our DFT code (180 atoms): 14 s on one H200.", "single points in r²SCAN, HSE06, DD-PBE0, HISS, with the search for lower states, in our DFT code (180 atoms): 143 s on one H200.", "single points in HSE06, with the search for lower states, in our DFT code (180 atoms): 47 s on one H200."]}